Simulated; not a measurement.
{"formula": "HfC", "space_group": "Fm-3m", "property": "relaxed structure and ground state", "method": {"name": "r²SCAN+D4", "program": "dft", "in_general": "The crystal is relaxed with density functional theory in a plane-wave PAW code, using r²SCAN+D4, with spin. That is r²SCAN, a meta-GGA functional, with the D4 correction for dispersion forces. DFT starts from a learned potential's guess (PET-MAD or PET-OMat) where that lies near the starting structure, and from the starting structure too where the guess goes far. A few collinear magnetic orders are tried wherever a moment survives, and the relaxation keeps the starting symmetry unless such an order lowers it. All this is at 0 K, for perfectly ordered crystals, without zero-point energy, spin–orbit coupling or a Hubbard U. D4 adds an attraction between pairs of atoms, whose strength goes by their elements, their numbers of neighbours and their estimated charges, and a term for triples. For many elements the pairs' strength can change abruptly with the number of neighbours, which put steps of up to 40 meV per atom in the energies of their measured crystals as we scaled the cells. Such steps turned up with Be, Na, Mg, K, Ca, Cr, Mn, Fe, Co, Ni, Rb, Sr, Tc, Ru, Pd, In, Sn, Cs, Ba, Eu, Re, Os, Tl and Pb, though seldom with some of them. Smaller ones, of up to about 7 meV per atom, also turned up with some of the other elements, most often Mo and W."}, "values": {"volume_Å3_per_atom": 12.43, "density_g_per_cm3": 12.72, "formation_energy_eV_per_atom": -1.106, "band_gap_eV": 0.0, "magnetic_order": "none"}, "structure": {"cell": {"a": 4.633}, "sites": [["Hf", "4a", 0, 0, 0], ["C", "4b", 0.5, 0.5, 0.5]], "relaxed_in": "r²SCAN+D4", "starting_structure": "a calculated one from the Materials Project", "before_relaxation": {"space_group": "Fm-3m", "cell": {"a": 4.634}, "sites": [["Hf", "4a", 0, 0, 0], ["C", "4b", 0.5, 0.5, 0.5]]}}, "notes_on_the_results": {"notes": ["Relaxed HfC: space group Fm-3m, 2 atoms in the primitive cell, 12.43 Å³ per atom, 12.72 g/cm³", "Neighbours: Hf has 6 C at 2.32 Å and 12 Hf at 3.28 Å [HfC₆ octahedron]. C has 6 Hf at 2.32 Å.", "Formation energy: −1.106 eV per atom, from hcp Hf (space group P6_3/mmc) and graphite (space group P6_3/mmc).", "Magnetism: no moments. No lower state came from starting with parallel spins.", "Band gap (r²SCAN+D4): none, so it is a metal. Its electrons could fill whole bands, but these overlap the next by at least 1.49 eV. The density of states at the Fermi level, averaged over about 0.1 eV, is 0.12 per eV per atom."]}, "run_times": {"this_calculation": ["r²SCAN+D4 single point, 4 runs (2 atoms): from 2 s (7×7×7 k-mesh, spin-polarised) to 4 s (13×13×13 k-mesh, spin-polarised, light settings) on 4 vCPUs (AMD EPYC), summing to 11 s.", "r²SCAN+D4 relaxation, 2 runs (2 atoms, 4 steps): 4 s (15×15×15 k-mesh) and 8 s (20×20×20 k-mesh) on 4 vCPUs (AMD EPYC).", "r²SCAN+D4 single point with band energies (2 atoms, 12×12×12 k-mesh, bands at 256 k-points): 2 s on 4 vCPUs (AMD EPYC).", "Together these used 1.7 vCPU-minutes."]}}